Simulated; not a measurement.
{"formula": "C13H7F6N5", "space_group": "C2/c", "property": "spin–orbit splittings at the band edges", "method": {"name": "r²SCAN with spin–orbit coupling", "program": "dft", "known_error": "In our tests on 11 semiconductors with no atom heavier than tellurium, r²SCAN's split-off energies were typically 5% under the measured ones (in Carrier and Wei, arXiv:cond-mat/0403409), while its gaps are usually too narrow, and its spin splittings have had only one test against measurement (Sakano et al., arXiv:1205.3005)."}, "notes": ["The bands, and so the gap, were made self-consistent with spin–orbit coupling, with no atom moved.", "The crystal has an inversion, which with time reversal keeps every level twofold, so no band's spins are split.", "Coordinates of k are in the reciprocal axes of the conventional cell.", "The remaining notes are on the crystal's structure and ground state.", "In a crystal of molecules, the gap in r²SCAN+rVV10 was typically 35 to 45% narrower than by G₀W₀ in our tests."], "structure": {"cell": {"a": 15.351, "b": 11.4, "c": 7.772, "beta": 112.34}, "sites": [["C", "4e", 0, 0.1558, 0.25], ["C", "8f", 0.0685, 0.0267, 0.875], ["C", "8f", 0.073, 0.095, 0.3821], ["C", "8f", 0.1413, 0.2104, 0.0414], ["C", "8f", 0.1425, 0.4059, 0.6075], ["C", "8f", 0.2226, 0.2331, 0.1922], ["C", "8f", 0.2346, 0.3777, 0.7584], ["H", "4e", 0, 0.2506, 0.25], ["H", "8f", 0.0853, 0.2662, 0.955], ["H", "8f", 0.1313, 0.1389, 0.4868], ["H", "8f", 0.2464, 0.3176, 0.2548], ["N", "4e", 0, 0.9119, 0.25], ["N", "8f", 0.1398, 0.0928, 0.0097], ["N", "8f", 0.2154, 0.0372, 0.1321], ["F", "8f", 0.0698, 0.3577, 0.6413], ["F", "8f", 0.1261, 0.4788, 0.0853], ["F", "8f", 0.137, 0.3619, 0.4425]], "relaxed_in": "r²SCAN+rVV10", "starting_structure": "a measured one from the Crystallography Open Database"}, "values": {"r²SCAN_gap_without_the_coupling_eV": 3.38, "r²SCAN_gap_with_the_coupling_eV": 3.38, "valence_top_at": "near k = (1, 0, −0.38)", "conduction_bottom_at": "near k = (1, 0, −0.38)", "valence_spin_splitting_meV": 0, "valence_spin_splitting_coefficient_α_eV_Å": 0, "conduction_spin_splitting_meV": 0, "conduction_spin_splitting_coefficient_α_eV_Å": 0}, "ground_state": {"method": "r²SCAN+rVV10", "program": "dft", "energy_above_hull_meV_per_atom": 291, "magnetic_order": "none"}, "notes_on_the_results": {"notes": ["Without the coupling, neither edge is a threefold level that lies clear of the other bands, so no split-off energy is given.", "The remaining notes are on the crystal's structure and ground state.", "Its volume ends 7% smaller than in the measured structure from which it began. The calculation leaves out thermal and zero-point expansion."]}, "run_times": {"this_property": ["r²SCAN single point, 2 runs (62 atoms): 15 s (18 k-points) and 29 s (75 k-points) on 16 vCPUs (Intel Xeon).", "r²SCAN single point with band energies, 2 runs (62 atoms, 18 k-points): 22 s (bands at 13 k-points) and 39 s (bands at 51 k-points) on 16 vCPUs (Intel Xeon).", "r²SCAN+SOC single point with band energies (62 atoms, 18 k-points, with a search for the band edges over many further k-points): 35 s on 16 vCPUs (Intel Xeon).", "Together these used 37 vCPU-minutes."]}}